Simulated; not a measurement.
{"formula": "C2H20CdN6O12S2", "space_group": "P-1", "property": "spin–orbit splittings at the band edges", "method": {"name": "r²SCAN with spin–orbit coupling", "program": "dft", "known_error": "In our tests on 11 semiconductors with no atom heavier than tellurium, r²SCAN's split-off energies were typically 5% under the measured ones (in Carrier and Wei, arXiv:cond-mat/0403409), while its gaps are usually too narrow, and its spin splittings have had only one test against measurement (Sakano et al., arXiv:1205.3005)."}, "notes": ["The bands, and so the gap, were made self-consistent with spin–orbit coupling, with no atom moved.", "The crystal has an inversion, which with time reversal keeps every level twofold, so no band's spins are split.", "Coordinates of k are in the reciprocal axes of the conventional cell.", "The remaining notes are on the crystal's structure and ground state.", "In a crystal of molecules, the gap in r²SCAN+rVV10 was typically 35 to 45% narrower than by G₀W₀ in our tests."], "caution": "The crystal's structure or ground state is in some doubt; see the notes after the results.", "values": {"r²SCAN_gap_without_the_coupling_eV": 5.1, "r²SCAN_gap_with_the_coupling_eV": 5.11, "valence_top_at": "near k = (0.11, 0.32, −0.07)", "conduction_bottom_at": "Γ", "valence_spin_splitting_meV": 0, "valence_spin_splitting_coefficient_α_eV_Å": 0, "conduction_spin_splitting_meV": 0, "conduction_spin_splitting_coefficient_α_eV_Å": 0}, "structure": {"cell": {"a": 6.304, "b": 6.446, "c": 9.748, "alpha": 89.82, "beta": 97.56, "gamma": 110.19}, "sites": [["Cd", "1a", 0, 0, 0], ["C", "2i", 0.2228, 0.8421, 0.4893], ["O", "2i", 0.0386, 0.3276, 0.1064], ["O", "2i", 0.1501, 0.1529, 0.8086], ["O", "2i", 0.3244, 0.3905, 0.6327], ["O", "2i", 0.3251, 0.5488, 0.8581], ["O", "2i", 0.345, 0.0496, 0.132], ["O", "2i", 0.4393, 0.6741, 0.1672], ["N", "2i", 0.1946, 0.8202, 0.6221], ["N", "2i", 0.2444, 0.0333, 0.4309], ["N", "2i", 0.2242, 0.6682, 0.4158], ["H", "2i", 0.0814, 0.6091, 0.8905], ["H", "2i", 0.1849, 0.4506, 0.1153], ["H", "2i", 0.1608, 0.9357, 0.6774], ["H", "2i", 0.1876, 0.6768, 0.6664], ["H", "2i", 0.2676, 0.1681, 0.4928], ["H", "2i", 0.2659, 0.0491, 0.3295], ["H", "2i", 0.2449, 0.5429, 0.4726], ["H", "2i", 0.2959, 0.693, 0.3269], ["H", "2i", 0.4078, 0.9295, 0.135], ["H", "2i", 0.4698, 0.1924, 0.1295], ["S", "2i", 0.34, 0.3564, 0.7827]], "relaxed_in": "r²SCAN+rVV10", "starting_structure": "a measured one from the Crystallography Open Database"}, "ground_state": {"method": "r²SCAN+rVV10", "program": "dft", "energy_above_hull_meV_per_atom": 40, "magnetic_order": "none"}, "notes_on_the_results": {"notes": ["Without the coupling, neither edge is a threefold level that lies clear of the other bands, so no split-off energy is given.", "The remaining notes are on the crystal's structure and ground state.", "Learned potentials relaxed some other structures of this formula and put them higher, and DFT didn't calculate them, so one may still be lower."]}, "run_times": {"this_property": ["r²SCAN single point, 2 runs (43 atoms): 7 s (32 k-points) and 16 s (120 k-points) on 16 vCPUs (AMD EPYC).", "r²SCAN single point with band energies, 2 runs (43 atoms, 32 k-points): 9 s (bands at 30 k-points) and 20 s (bands at 131 k-points) on 16 vCPUs (AMD EPYC).", "r²SCAN+SOC single point with band energies (43 atoms, 32 k-points, with a search for the band edges over many further k-points): 32 s on 16 vCPUs (AMD EPYC).", "Together these used 22 vCPU-minutes."]}}